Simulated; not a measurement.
{"formula": "Cs4CaCl6", "space_group": "R-3c", "property": "orbital make-up of the electronic states", "method": {"name": "r²SCAN+rVV10, with Löwdin's projections of the states", "program": "our DFT code", "known_error": "In our tests on 61 crystals, our DFT code and VASP agreed within 0.05 eV on a centre and 1 point on a share nine times in ten, but another choice of orbitals often changes a share by 10 to 60% of itself, and typically moves a centre by 0.1 eV, or by 0.3 for an early metal's d and 0.7 for a metal's p."}, "notes": ["Our DFT code projects the states on free atoms' orbitals, made orthogonal by Löwdin's method, and our own script averages over energy, so counts and shares are approximate.", "A shell's centre is the mean energy of the middle 80% of its filled states, over all its element's atoms, and its marks are the means around their 10% and 90% points. Its count includes its share of the bonds, so a formally empty shell has one too.", "Energies are from the valence-band top, and states are counted down to −17 eV. A shell may have gaps between its marks, so its centre is a mean and needn't be a level. Weight in a distant band can pull a mark far out, and the centre too.", "The shares of the highest filled and the lowest empty state are means over any states that are degenerate with them. Those within 0.3 eV can differ, since a flatter band nearby can outweigh that state.", "The empty d shell of Ca is projected on for the shares, and not for the counts.", "The empty d shell of Cs isn't projected on, so the other atoms' shares take in part of that weight.", "The d shell of Ca is wide enough to take in part of the neighbours' states, so its weight in the filled states can be too high.", "These states are calculated without spin–orbit coupling, which would split Cs 5p.", "The remaining notes are on the crystal's structure and ground state.", "The gap of a halide in r²SCAN+rVV10 is typically 25 to 35% too narrow, by our tests."], "caution": "Some of these results are doubtful; see the notes after them.", "structure": {"cell": {"a": 12.896, "c": 16.521}, "sites": [["Cs", "6a", 0, 0, 0.25], ["Cs", "18e", 0.3671, 0, 0.25], ["Ca", "6b", 0, 0, 0], ["Cl", "36f", 0.0231, 0.1839, 0.4037]], "relaxed_in": "r²SCAN+rVV10", "starting_structure": "a calculated one from the Alexandria database"}, "values": {"filled_shells": {"Cs 5p": {"electrons_per_atom": 6.0, "centre_eV": -5.83, "lower_mark_eV": -6.1, "upper_mark_eV": -5.6}, "Cl 3p": {"electrons_per_atom": 5.8, "centre_eV": -0.59, "lower_mark_eV": -1.2, "upper_mark_eV": -0.1}}, "shares_within_0.3_eV_of_the_valence_band_top_percent": {"Cl 3p": 97, "the rest": 3}, "shares_within_0.3_eV_of_the_conduction_band_bottom_percent": {"Cl 3p": 2, "Ca 3d": 2, "the rest": 96}, "shares_of_the_highest_filled_state_percent": {"Cl 3p": 98, "the rest": 2}, "shares_of_the_lowest_empty_state_percent": {"Ca 3d": 1, "the rest": 99}}, "ground_state": {"method": "r²SCAN+rVV10", "program": "our DFT code", "energy_above_hull_meV_per_atom": 10, "magnetic_order": "none"}, "notes_on_the_results": {"notes": ["The highest energy at which Cs 5p holds most of the states is −5.65 eV, and the next band begins 4.00 eV above that.", "The rest of the states lies in shells that aren't named, such as most elements' outer s, or in no orbital, as between the atoms. At the conduction-band bottom it is so large that the named shells are a poor description. Most metals' empty p shells aren't projected on, so their neighbours' counts and shares take in part of that weight."]}, "run_times": {"this_property": ["Our DFT code, r²SCAN+rVV10 single point with density of states, 2 runs (22 atoms, 3×3×3 k-mesh, 6×6×6 k-mesh for the density of states): 43 to 52 s each on 16 vCPUs (Intel Xeon).", "Of these, the runs added for the analysis of the shells (methods run: r²SCAN+rVV10) used 14 vCPU-minutes.", "Of these, the runs added for the analysis of the band edges (methods run: r²SCAN+rVV10) used 11 vCPU-minutes.", "A calculation may also rest on runs that weren't added for it."]}}